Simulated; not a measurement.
{"material": "amorphous SiO₂/largely crystalline HfO₂ with an oxide layer of 75% Na and 25% In", "family": "dipole layers between amorphous silica and largely crystalline hafnia", "design": {"dopant": "In", "codopant": "Na", "share": 75}, "added_cations_1e14_per_cm2": {"In": 1.81, "Na": 5.44}, "method": "Learned potentials made this structure. NEP89 quenched the two films, and PET-MAD relaxed them, and then, with every mass set to 25 u, melted the middle of the stack at 5000 K, held it at 3200 K for 4.5 ps, cooled it to 1400 K in 9 ps and then to 100 K, and relaxed it. r²SCAN at 500 eV (PAW, Γ point, dipole correction) then relaxed it for up to 12 steps, towards 0.12 eV/Å. Atoms tagged 0 stayed where the potentials put them, and those tagged 2 moved as one body. The undoped stacks' and crystalline oxides' values were calculated beforehand in the DFT code, with the same PAW files. A threshold shift is the vacuum step of a blank, which is the same stack with a layer of HfO₂, less this stack's.", "check_against_measurements": "This method missed its check: for six elements, differences between mean shifts were 0.32 V off, where 0.25 was allowed and predicting no change gives 0.44. That supports a large change's direction, and not its size. The other quantities are unchecked. No measured shift was compared for In. No measured shift was compared for Na.", "limits": "There is no silicon channel, gate metal or fixed charge, and the layer was put at the interface by hand. The potentials have no explicit long-range electrostatics. PET-MAD's energies favour large dipoles more than r²SCAN's do, so it probably exaggerates differences between layers. The slab's free faces can set its gap. The melt's height is fixed by an assumed volume for each oxide, which the added thickness mostly repeats.", "note": "This is one small glass. Its step scatters from glass to glass by 0.6 to 1.2 V, depending on the layer, so only the mean of many is a prediction. A state's shares are as the DFT code divides it among the atoms, and another division would give other shares.", "zero_of_the_shifts": "The blank only adds HfO₂ to HfO₂, which should shift nothing, yet its vacuum step lies 0.26 ± 0.05 V from that of the stack with no layer, for an unknown cause. So the zero of these shifts is unsure by about that much, and those from the blank were mostly more negative than the measured ones.", "threshold_shift_of_all_cells_V": {"mean": -1.382, "standard_error": 0.087, "cells": 126, "mean_from_the_stack_with_no_layer": -1.115}, "r2SCAN": {"vacuum_step_hafnia_less_silica_eV": -0.49, "slab_gap_eV": 3.855, "highest_filled_state_shares": {"O": 0.96, "Si": 0.0, "Hf": 0.04, "In": 0.0, "Na": 0.0}, "lowest_empty_state_shares": {"O": 0.61, "Si": 0.1, "Hf": 0.05, "In": 0.1, "Na": 0.14}, "threshold_shift_V": -0.6, "largest_force_left_eV_per_angstrom": 0.088, "dopants": {"In": {"effective_coordination_number": 5.15, "oxygen_bond_angstrom": 2.142, "share_of_its_oxygens_on_Si": 0.33, "share_of_its_oxygens_on_Hf": 0.78}, "Na": {"effective_coordination_number": 4.05, "oxygen_bond_angstrom": 2.385, "share_of_its_oxygens_on_Si": 0.32, "share_of_its_oxygens_on_Hf": 0.68}}, "Si_O_Si_bridges": 46, "oxygens_on_one_Si": 4, "O_O_bonds": 0}, "structure_from_the_learned_potentials": {"cell_angstrom": [10.5, 10.5, 29.0], "elements": "O O O Si O O Si Si O O O O O O Si O O Si Si O O O Si O O Si Si Si Si O O O Si Si O O O O O O O O O Si O Si O O O O O O Si Si Si O Si O Si O Si O O Si O Si Si O O O O O O O Hf Hf O O O Hf O O O Hf O Hf Hf O O O O Hf O Hf O O Hf O Hf O Hf O O Hf O Hf O O O O O O Hf O O O O Hf Hf Hf O O O O O Hf O Hf O O O Hf Hf Hf O O Hf O Hf O O O O O O In O Na Na O Na Na O Na In O Na O", "tags": "01010100010011000111100111110000001010000111001100110011100000001111001121211112211112222111111121111222212212222111221122211112121121122122112111111111111111", "positions_angstrom": [[1.491, 1.993, 9.015], [2.346, 3.879, 10.735], [9.067, 2.102, 5.509], [4.811, 8.878, 11.972], [9.126, 8.83, 7.667], [2.418, 6.094, 12.022], [10.117, 4.784, 8.391], [3.852, 3.66, 6.678], [1.049, 8.034, 7.734], [4.949, 8.252, 10.483], [8.272, 7.332, 5.667], [5.706, 0.946, 8.236], [7.201, 2.206, 9.954], [0.459, 10.139, 8.916], [5.2, 6.271, 7.293], [8.322, 10.027, 5.472], [3.523, 3.583, 8.238], [0.952, 0.743, 9.923], [2.039, 4.538, 12.2], [0.405, 4.42, 12.422], [7.915, 1.21, 12.201], [2.605, 4.09, 5.766], [10.39, 8.672, 8.67], [2.148, 0.195, 10.896], [8.938, 9.219, 12.048], [7.259, 2.627, 11.546], [8.708, 0.147, 11.255], [9.609, 4.838, 11.535], [1.323, 4.971, 6.14], [8.034, 4.657, 5.863], [4.728, 7.453, 6.287], [4.507, 6.543, 8.74], [7.152, 0.854, 8.987], [3.943, 8.838, 6.583], [2.413, 7.774, 10.138], [4.949, 4.838, 6.588], [10.059, 4.801, 9.982], [9.481, 3.463, 7.687], [6.614, 1.457, 5.79], [8.233, 0.871, 7.768], [0.058, 4.29, 5.401], [7.742, 10.22, 10.006], [2.875, 4.171, 13.525], [3.841, 7.865, 9.369], [1.112, 4.947, 7.769], [1.286, 8.006, 6.121], [10.144, 0.884, 10.936], [3.897, 1.931, 10.198], [4.82, 10.1, 6.156], [6.773, 6.34, 7.554], [8.359, 3.846, 11.763], [9.942, 7.89, 9.986], [9.26, 3.594, 6.07], [5.319, 1.043, 6.646], [2.808, 2.916, 9.511], [3.266, 8.559, 12.511], [3.535, 0.963, 11.438], [9.29, 6.03, 7.752], [9.034, 8.709, 6.042], [0.013, 8.662, 5.393], [8.076, 6.075, 6.67], [2.578, 8.879, 5.733], [1.52, 6.485, 5.644], [8.101, 0.973, 6.146], [4.818, 10.492, 11.691], [2.201, 7.623, 11.738], [9.759, 7.871, 11.583], [9.179, 6.397, 11.951], [3.565, 8.89, 8.162], [4.25, 2.17, 6.25], [3.066, 1.617, 12.809], [5.903, 3.058, 12.245], [6.957, 5.321, 22.901], [9.779, 8.588, 15.66], [4.245, 5.558, 23.0], [3.073, 9.516, 18.684], [1.089, 1.5, 16.777], [2.209, 6.832, 14.95], [9.263, 0.39, 18.189], [4.361, 1.656, 23.04], [8.269, 0.207, 23.042], [4.946, 4.414, 18.406], [6.349, 6.652, 19.411], [6.398, 8.664, 18.927], [2.078, 9.786, 15.038], [7.026, 7.249, 22.214], [1.463, 3.514, 21.431], [5.323, 7.271, 23.433], [0.042, 3.439, 23.02], [3.004, 5.849, 17.532], [4.9, 5.371, 15.434], [8.54, 9.568, 16.821], [8.212, 8.035, 18.268], [4.322, 6.061, 19.164], [8.312, 1.388, 20.768], [6.441, 9.384, 17.01], [9.619, 9.029, 22.836], [2.379, 6.32, 19.956], [1.27, 5.198, 18.392], [9.474, 3.005, 18.327], [7.893, 1.942, 18.915], [8.085, 8.007, 23.607], [8.372, 6.131, 21.069], [9.235, 5.058, 22.594], [5.752, 1.905, 21.607], [0.506, 1.741, 18.553], [2.775, 2.065, 21.958], [4.955, 5.346, 21.186], [1.494, 0.108, 19.427], [2.391, 4.971, 22.437], [3.04, 10.448, 23.2], [8.544, 8.962, 21.125], [6.447, 3.827, 21.452], [4.013, 0.252, 17.474], [3.373, 9.498, 20.799], [1.666, 8.51, 17.731], [10.318, 6.718, 23.08], [4.234, 8.885, 22.67], [1.212, 8.269, 15.842], [5.947, 0.826, 16.307], [4.692, 3.606, 23.515], [5.553, 10.466, 23.16], [8.08, 3.246, 22.499], [7.78, 0.409, 15.581], [10.09, 6.194, 18.533], [8.167, 5.812, 18.899], [7.422, 3.88, 19.759], [9.446, 1.75, 22.377], [6.363, 2.23, 17.695], [0.267, 0.301, 22.987], [1.644, 3.418, 19.325], [2.847, 5.02, 15.594], [6.889, 0.066, 21.534], [5.88, 4.109, 16.668], [4.463, 8.064, 18.57], [2.938, 7.299, 22.896], [1.748, 0.169, 21.467], [6.635, 0.085, 19.467], [1.354, 6.776, 21.688], [5.859, 8.72, 21.267], [0.378, 1.785, 20.888], [0.186, 5.099, 21.047], [0.896, 8.745, 21.803], [1.066, 4.574, 16.509], [3.61, 3.017, 15.792], [2.834, 1.064, 15.857], [5.801, 8.327, 13.061], [6.917, 10.208, 13.608], [10.114, 8.703, 19.412], [4.714, 0.533, 14.784], [5.896, 6.017, 13.45], [4.202, 8.566, 14.825], [6.253, 2.721, 15.214], [1.294, 10.421, 13.069], [4.611, 2.638, 13.868], [0.732, 8.13, 12.236], [9.452, 3.846, 16.201], [7.582, 5.036, 17.126]]}, "structure_after_r2SCAN": {"cell_angstrom": [10.5, 10.5, 29.0], "elements": "O O O Si O O Si Si O O O O O O Si O O Si Si O O O Si O O Si Si Si Si O O O Si Si O O O O O O O O O Si O Si O O O O O O Si Si Si O Si O Si O Si O O Si O Si Si O O O O O O O Hf Hf O O O Hf O O O Hf O Hf Hf O O O O Hf O Hf O O Hf O Hf O Hf O O Hf O Hf O O O O O O Hf O O O O Hf Hf Hf O O O O O Hf O Hf O O O Hf Hf Hf O O Hf O Hf O O O O O O In O Na Na O Na Na O Na In O Na O", "tags": "01010100010011000111100111110000001010000111001100110011100000001111001121211112211112222111111121111222212212222111221122211112121121122122112111111111111111", "positions_angstrom": [[1.491, 1.993, 9.015], [2.368, 3.868, 10.741], [9.067, 2.102, 5.509], [4.839, 8.853, 11.964], [9.126, 8.83, 7.667], [2.368, 6.061, 12.046], [10.117, 4.784, 8.391], [3.852, 3.66, 6.678], [1.049, 8.034, 7.734], [4.964, 8.256, 10.462], [8.272, 7.332, 5.667], [5.706, 0.946, 8.236], [7.205, 2.195, 9.96], [0.464, 10.139, 8.898], [5.2, 6.271, 7.293], [8.322, 10.027, 5.472], [3.523, 3.583, 8.238], [0.961, 0.732, 9.918], [2.05, 4.493, 12.225], [0.409, 4.336, 12.411], [7.937, 1.18, 12.2], [2.605, 4.09, 5.766], [10.39, 8.672, 8.67], [2.16, 0.175, 10.878], [8.939, 9.194, 12.034], [7.268, 2.594, 11.564], [8.718, 0.125, 11.241], [9.622, 4.801, 11.538], [1.323, 4.971, 6.14], [8.034, 4.657, 5.863], [4.728, 7.453, 6.287], [4.507, 6.543, 8.74], [7.152, 0.854, 8.987], [3.943, 8.838, 6.583], [2.425, 7.735, 10.142], [4.949, 4.838, 6.588], [10.06, 4.785, 9.979], [9.481, 3.463, 7.687], [6.614, 1.457, 5.79], [8.233, 0.871, 7.768], [0.058, 4.29, 5.401], [7.745, 10.209, 9.991], [2.886, 4.095, 13.53], [3.845, 7.863, 9.372], [1.112, 4.947, 7.769], [1.286, 8.006, 6.121], [10.146, 0.867, 10.918], [3.905, 1.909, 10.189], [4.82, 10.1, 6.156], [6.773, 6.34, 7.554], [8.359, 3.826, 11.762], [9.953, 7.883, 9.983], [9.26, 3.594, 6.07], [5.319, 1.043, 6.646], [2.815, 2.904, 9.518], [3.299, 8.516, 12.5], [3.554, 0.93, 11.427], [9.29, 6.03, 7.752], [9.034, 8.709, 6.042], [0.013, 8.662, 5.393], [8.076, 6.075, 6.67], [2.578, 8.879, 5.733], [1.52, 6.485, 5.644], [8.101, 0.973, 6.146], [4.842, 10.464, 11.674], [2.215, 7.592, 11.745], [9.78, 7.854, 11.583], [9.228, 6.369, 11.954], [3.565, 8.89, 8.162], [4.25, 2.17, 6.25], [3.093, 1.542, 12.816], [5.913, 2.981, 12.281], [7.014, 5.024, 22.973], [9.809, 8.301, 15.722], [4.302, 5.261, 23.072], [3.134, 9.243, 18.743], [1.13, 1.329, 16.864], [2.332, 6.684, 14.984], [9.306, 0.096, 18.236], [4.419, 1.358, 23.112], [8.326, -0.09, 23.114], [5.014, 4.149, 18.448], [6.411, 6.374, 19.499], [6.451, 8.381, 19.0], [2.043, 9.637, 15.077], [7.084, 6.952, 22.286], [1.52, 3.217, 21.503], [5.38, 6.974, 23.505], [0.1, 3.142, 23.092], [3.079, 5.592, 17.596], [4.986, 5.131, 15.495], [8.57, 9.283, 16.88], [8.251, 7.746, 18.315], [4.394, 5.78, 19.244], [8.368, 1.1, 20.83], [6.47, 9.119, 17.08], [9.676, 8.732, 22.908], [2.444, 6.034, 20.024], [1.336, 4.939, 18.45], [9.505, 2.712, 18.404], [7.922, 1.655, 18.987], [8.142, 7.71, 23.679], [8.429, 5.834, 21.141], [9.292, 4.761, 22.666], [5.809, 1.608, 21.679], [0.542, 1.466, 18.649], [2.833, 1.768, 22.03], [5.012, 5.048, 21.258], [1.554, -0.175, 19.482], [2.448, 4.674, 22.509], [3.097, 10.15, 23.272], [8.601, 8.665, 21.197], [6.504, 3.53, 21.524], [4.042, -0.015, 17.511], [3.43, 9.212, 20.858], [1.741, 8.267, 17.74], [10.375, 6.421, 23.152], [4.292, 8.588, 22.742], [1.256, 8.067, 15.864], [5.98, 0.548, 16.351], [4.749, 3.309, 23.587], [5.61, 10.169, 23.232], [8.137, 2.948, 22.571], [7.81, 0.119, 15.623], [10.148, 5.915, 18.653], [8.222, 5.535, 18.989], [7.453, 3.582, 19.82], [9.503, 1.453, 22.449], [6.418, 1.944, 17.722], [0.324, 0.004, 23.059], [1.681, 3.148, 19.38], [2.907, 4.852, 15.658], [6.946, -0.232, 21.606], [5.964, 3.853, 16.73], [4.517, 7.787, 18.644], [2.995, 7.002, 22.968], [1.806, -0.128, 21.539], [6.665, -0.196, 19.541], [1.412, 6.479, 21.76], [5.917, 8.422, 21.339], [0.437, 1.49, 20.958], [0.241, 4.796, 21.127], [0.954, 8.448, 21.875], [1.113, 4.412, 16.542], [3.606, 2.829, 15.797], [2.865, 0.872, 15.949], [5.837, 8.286, 13.039], [6.987, 10.134, 13.618], [10.166, 8.413, 19.456], [4.729, 0.334, 14.819], [5.963, 6.014, 13.615], [4.174, 8.488, 14.801], [6.286, 2.468, 15.254], [1.344, 10.42, 13.124], [4.645, 2.49, 13.922], [0.752, 8.132, 12.227], [9.543, 3.573, 16.282], [7.668, 4.754, 17.192]]}, "run_times": ["melt and quench of 2 cells with the learned potential PET-MAD, 64 runs (158 atoms): 2,750 to 7,012 s each on 4 vCPUs (AMD EPYC, Intel Xeon).", "r²SCAN relaxation, 126 runs (158 atoms): 117 to 786 s each on 16 vCPUs (AMD EPYC, Intel Xeon).", "HSE06 single point, 4 runs (158 atoms): 365 to 646 s each on 16 vCPUs (AMD EPYC)."]}